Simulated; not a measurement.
{"formula": "OsHBrCl6", "space_group": "P1", "property": "one free layer's structure and bands, and the energy to peel it off the crystal", "method": {"name": "r²SCAN+rVV10", "program": "dft", "known_error": "Layers with moments or a Hubbard U are all but untested against measurement, and in our tests of r²SCAN+rVV10 on others its exfoliation energies lay within the wide scatter of measurements for three crystals and 35% under the one measurement for a fourth, the gaps of 11 monolayers were on average a fifth narrower than tunnelling spectra give on a substrate (which itself narrows them), and the ionisation energies of three dichalcogenides were within 0.15 eV of the usual values on a substrate, so that with the narrow gaps their affinities came out 0.4 to 0.6 eV too large, while wide-gap BN's ionisation energy was 1.5 eV too small."}, "notes": ["A layer's two faces differ, and the crystal's layers all point one way, so the free layer's energy includes that of the field across it, which the crystal lacks.", "The gap is called direct or indirect in the zone of the layer's magnetic cell.", "Here k is in the reciprocal vectors of the layer's cell.", "The layer is polar, so its ionisation energies and affinities are for its lower face and then its upper one, by the heights in its structure.", "The layer's values leave out spin–orbit coupling, which can narrow a gap by several tenths of an eV, and move its edges, where they have Os states.", "The free layer keeps the order of spins that it has within the crystal, and no other was tried.", "The shortest contact between the crystal's layers is Cl–Cl.", "The layer was relaxed with about 14 Å of vacuum between its images, keeping its symmetry, and wasn't tested for distortions or unstable vibrations. Its cell is converged to about 0.3% by its stress, with any steps made between relaxations in fixed cells.", "The space group and the ground state are the bulk crystal's, as are the sizes of the errors in the later notes, though their warnings about the method hold for the layer too.", "The remaining notes are on the crystal's structure and ground state.", "The ground state's two gaps alone don't show whether spin–orbit coupling has inverted the bands.", "Without a U, the gap in r²SCAN+rVV10 of a compound with moments on an open d shell can be several times too narrow.", "The magnetic orders were compared without spin–orbit coupling, which is strong on Os, and can change which is lowest.", "r²SCAN+rVV10 can choose the wrong magnetic order, or give one to a crystal that really has none."], "caution": "Some of these results are doubtful; see the notes after them.", "values": {"exfoliation_energy_meV_per_Å2": 12.4, "exfoliation_energy_meV_per_atom": 61, "layer_band_gap_eV": 0.45, "layer_gap_is_direct": null, "layer_least_direct_gap_eV": 0.46, "layer_least_direct_gap_at": "Γ", "layer_ionisation_energy_eV": [6.33, 6.86], "layer_electron_affinity_eV": [5.88, 6.41], "layer_step_in_vacuum_level_eV": 0.53, "layer_magnetic_order": "antiferromagnetic", "layer_thickness_between_outermost_nuclei_Å": 3.46, "layer_strain_when_freed_percent": {"least": 0.3, "greatest": 1.2}, "layer_spacing_in_the_crystal_Å": 5.25, "shortest_contact_between_layers_Å": 3.54}, "structure": {"free_layer": {"layer_group_in_its_standard_setting": "p1", "cell": {"a": 7.331, "b": 12.206, "gamma": 90.66}, "columns": ["element", "x", "y", "height_Å", "moment_within_its_sphere_μB"], "atoms": [["Os", 0.0063, 0.0009, 0.102, 1.08], ["Os", 0.0063, 0.5009, 0.102, -1.08], ["H", 0.9833, 0.2553, 0.104, 0.0], ["H", 0.9833, 0.7553, 0.104, 0.0], ["Br", 0.5045, 0.4984, -1.542, 0.02], ["Br", 0.5045, 0.9983, -1.542, -0.02], ["Cl", 0.8318, 0.0618, -1.73, 0.03], ["Cl", 0.8318, 0.5618, -1.73, -0.03], ["Cl", 0.201, 0.4259, -1.509, -0.04], ["Cl", 0.201, 0.9259, -1.509, 0.04], ["Cl", 0.1626, 0.168, 0.049, 0.01], ["Cl", 0.1626, 0.668, 0.049, -0.01], ["Cl", 0.8346, 0.3324, 0.11, 0.0], ["Cl", 0.8346, 0.8324, 0.11, 0.0], ["Cl", 0.795, 0.0693, 1.538, 0.09], ["Cl", 0.795, 0.5693, 1.538, -0.09], ["Cl", 0.187, 0.4376, 1.73, -0.17], ["Cl", 0.187, 0.9376, 1.73, 0.17]], "relaxed_in": "r²SCAN+rVV10"}, "bulk_crystal": {"cell": {"a": 6.059, "b": 6.063, "c": 7.265, "alpha": 91.14, "beta": 90.66, "gamma": 119.83}, "sites": [["Os", "1a", 0, 0, 0], ["H", "1a", 0.0029, 0.4936, 0.0203], ["Br", "1a", 0.3127, 0.1574, 0.5081], ["Cl", "1a", 0.0021, 0.6643, 0.8394], ["Cl", "1a", 0.008, 0.3435, 0.1731], ["Cl", "1a", 0.315, 0.3025, 0.8153], ["Cl", "1a", 0.3362, 0.0326, 0.183], ["Cl", "1a", 0.6966, 0.9832, 0.8077], ["Cl", "1a", 0.712, 0.7265, 0.2022]], "relaxed_in": "r²SCAN+rVV10", "starting_structure": "a calculated one from the Alexandria database"}}, "ground_state": {"method": "r²SCAN+rVV10", "program": "dft", "energy_above_hull_meV_per_atom": 82, "magnetic_order": "antiferromagnetic"}, "notes_on_the_results": {"notes": ["The layer's gap comes out indirect, with its valence top at Γ and its conduction bottom at k = (0, 0.5), but by under 0.1 eV, too little for the method to settle.", "The layer's gap in HSE06 isn't given, since that is set up only for a layer with a gap of its own whose two faces' vacuum levels differ by under 0.5 eV.", "In the DFT code's r²SCAN+rVV10, with no dipole correction, the layer's gap is 0.37 eV with spin–orbit coupling and 0.45 eV without. Without the dipole correction, the field of the layer's images can move both these results, so neither can be set against the 0.45 eV that it has with that correction. The run with the coupling was started with the spins along the layer's normal.", "The gap with spin–orbit coupling isn't given as a value, since its run lacks a dipole correction.", "The cell given is the layer's magnetic one, with 2 times the area of its chemical cell.", "Another pattern of opposed spins may be lower in the crystal.", "The remaining notes are on the crystal's structure and ground state.", "The crystal's relaxation began in space group C2 with 9 atoms in the primitive cell, and didn't keep that symmetry.", "The pattern of the opposed spins is in doubt, since the order that was lowest in rougher runs seems to lack a change of structure by which the ground state gained."]}, "run_times": {"this_property": ["r²SCAN+rVV10 single point, 9 runs (18 atoms, spin-polarised): from 15 s to 71 s (both of those: 105 k-points) on 16 vCPUs, summing to 4.7 min.", "r²SCAN+rVV10 relaxation in a fixed cell, 7 runs (18 atoms, spin-polarised): from 18 s (15 k-points, cell with vacuum, 5 steps) to 84 s (105 k-points, 8 steps) on 16 vCPUs, summing to 4.9 min.", "r²SCAN+rVV10 single point with band energies, 5 runs (18 atoms, spin-polarised, cell with vacuum): from 38 s (8 k-points, bands at 11 k-points) to 2.7 min (15 k-points, bands at 60 k-points) on 16 vCPUs, summing to 8.8 min.", "r²SCAN+rVV10+SOC single point with band energies (18 atoms, 8 k-points, bands at 11 k-points, cell with vacuum): 1.7 min on 16 vCPUs (Intel Xeon).", "Together these used 5.4 vCPU-hours."]}}